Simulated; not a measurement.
{"molecule": "TiOF", "what": "The cross section and rate for the ionisation of fluorooxotitanium by electrons, with its polarisability, in the gas", "formula": "FOTi", "about": "Each species is calculated as one molecule in vacuum, in its lowest form found. Molecules are chosen to fill series, and some have never been made.", "series": ["The ions of MOF, in the gas", "The ions of Ti(O)X, in the gas", "The ions of TiOFₙ, in the gas"], "method": {"structure": "The lowest form found of the neutral, a doublet, from starts that the learned potential OrbMol-v2 proposed. It was relaxed in ωB97X-D3(BJ), in PySCF.", "cross_section": "The binary-encounter-Bethe (BEB) model of Kim and Rudd (Phys. Rev. A 50, 3954), a formula with no fitted constant, on the binding and kinetic energies of Hartree–Fock orbitals from PySCF 2.15.1. Those are in def2-TZVP. The level with the largest share (61%) of the orbital that ωB97X-D3(BJ)'s ion lacks is moved to ωB97M-V's vertical ionisation energy, as is any that lies above that, and the others keep Hartree–Fock's energies, which are often too deep. The rates depend strongly on those levels, so they're rougher than the peak. It's the total over all the ions that a collision gives, but leaves out excitation followed by autoionisation. Orbitals of like energies are listed together. Atoms beyond Ne have that basis uncontracted, and SBKJC core potentials, after Huo and Kim (Chem. Phys. Lett. 319, 576). Ionisation from those cores is left out.", "on_G₀W₀'s_levels": "The same sum, on ωB97X-D3(BJ)'s orbitals in that basis, with their binding energies from PySCF's G₀W₀ (density-fitted, by analytic continuation), and with no level moved. Each estimates a band of the photoelectron spectrum, without spin–orbit coupling, though beyond about 20 eV a real band often breaks up into satellites. Levels that DFT puts deeper than 40 eV only keep DFT's energies, and are marked so. A level's make-up is Löwdin's, in the free atoms' orbitals. Each spin has levels of its own, which only roughly stand for the ion's multiplets.", "dipole_and_polarisability": "ωB97M-V without its VV10 term, in PySCF, with all electrons in x2c-TZVPPall and diffuse functions. The polarisability is the electronic part alone, from the dipole in small static fields."}, "checks_against_measurements": ["On 1 measured peak cross section of a transition metal's compound, BEB on Hartree–Fock's levels is off by 0.30 Å² (2.0%), but that is too few to judge. BEB on G₀W₀'s levels is off by 9.7%.", "The rates, and the cross sections away from the peak, aren't checked.", "On 23 measured first photoelectron bands of transition metals' compounds (mostly closed shells), G₀W₀ is off by a mean of 0.25 eV (2.6%) and at most 0.7 eV, which passes the limit of 5% that was set beforehand. Their deeper levels aren't checked.", "On 16 measured polarisabilities (of hydrides, halides, three metallocenes and OsO4), ωB97M-V is off by a mean of 0.31 Å³ (3.6%), which passes the limit of 6% that was set beforehand, as do its trends. It had no case like this one, so this counts as unchecked."], "doubts": ["Some of these results are doubtful; see the notes after them."], "vertical_ionisation_energy_eV": {"ωB97M-V": 8.67, "PBE0-D3(BJ)": 8.63, "r²SCAN-D4": 8.39, "B2GP-PLYP-D3(BJ)": 8.12, "CCSD(T)": 8.19}, "Hartree–Fock_orbitals_[binding_eV,kinetic_eV,electrons]": [[11.3, 69.3, 1], [11.6, 55.6, 1], [12.0, 74.5, 1], [12.2, 57.5, 2], [12.5, 92.3, 1, "moved to the ionisation energy"], [12.6, 73.0, 1], [15.9, 79.2, 4], [16.6, 82.4, 2], [30.8, 83.1, 1], [31.5, 84.6, 1], [40.2, 106.3, 2], [48.4, 65.3, 2], [51.0, 63.0, 2], [51.9, 65.4, 2], [79.2, 36.7, 1], [81.3, 36.7, 1], [557.4, 794.6, 2], [713.3, 1013.4, 2]], "BEB_cross_section_Å²": {"10 eV": 0.0573, "12 eV": 0.178, "15 eV": 0.779, "20 eV": 1.97, "30 eV": 3.71, "50 eV": 5.33, "70 eV": 5.97, "100 eV": 6.18, "200 eV": 5.44, "500 eV": 3.49, "1000 eV": 2.2}, "its_peak": {"eV": 98, "Å²": 6.18}, "BEB_rate_coefficient_for_Maxwellian_electrons_m³_per_s": {"kT = 2 eV": {"value": 1.3e-16, "with_the_methods'_highest_and_lowest_ionisation_energies": [1.3e-16, 1.6e-16]}, "kT = 3 eV": {"value": 1.1e-15, "with_the_methods'_highest_and_lowest_ionisation_energies": [1.1e-15, 1.2e-15]}, "kT = 5 eV": {"value": 7.1e-15, "with_the_methods'_highest_and_lowest_ionisation_energies": [7.1e-15, 7.5e-15]}, "kT = 10 eV": {"value": 3.8e-14, "with_the_methods'_highest_and_lowest_ionisation_energies": [3.8e-14, 3.9e-14]}}, "on_G₀W₀'s_levels": {"G₀W₀_levels_[binding_eV,kinetic_eV,electrons,make-up]": [[8.3, 100.3, 1, "86% Ti 3d"], [11.1, 73.4, 2, "73% O 2p"], [11.4, 64.1, 4, "76% O 2p"], [13.7, 79.6, 4, "89% F 2p"], [14.3, 83.1, 2, "82% F 2p"], [26.5, 85.9, 2, "83% O 2s"], [34.4, 107.8, 2, "92% F 2s"], [42.6, 64.5, 2, "98% Ti 3p", "DFT's"], [44.1, 63.7, 4, "96% Ti 3p", "DFT's"], [68.6, 36.4, 2, "98% Ti 3s", "DFT's"], [521.5, 793.9, 2, "100% O 1s", "DFT's"], [671.7, 1012.9, 2, "100% F 1s", "DFT's"]], "BEB_cross_section_Å²": {"10 eV": 0.0758, "12 eV": 0.281, "15 eV": 1.07, "20 eV": 2.51, "30 eV": 4.41, "50 eV": 6.2, "70 eV": 6.88, "100 eV": 7.08, "200 eV": 6.18, "500 eV": 3.94, "1000 eV": 2.47}, "its_peak": {"eV": 96, "Å²": 7.08}, "BEB_rate_coefficient_for_Maxwellian_electrons_m³_per_s": {"kT = 2 eV": 1.8e-16, "kT = 3 eV": 1.4e-15, "kT = 5 eV": 9e-15, "kT = 10 eV": 4.6e-14}, "agreement": "Its first level, at 8.30 eV, is 4% below ωB97M-V's vertical ionisation energy. Its peak is 15% above that on Hartree–Fock's levels, and its rate at kT = 3 eV is 33% above theirs."}, "in_ωB97M-V": {"dipole_moment_D": 4.55, "mean_polarisability_Å³": "It has no value, since the dipole didn't change linearly with the field."}, "atoms_in_ωB97X-D3(BJ)_Å": "Ti 0.000 0.000 0.000; O -1.518 -0.217 0.523; F 1.145 -0.965 -1.113", "notes_on_the_results": {"doubts": ["ωB97M-V is 0.48 eV from CCSD(T) for the vertical ionisation energy, so the main value is unsure.", "In r²SCAN-D4, TiOF slid away from the electronic state that it started in."]}, "run_times": ["ωB97X-D3(BJ) relaxations of a neutral species, with its vibrations, and its single points in four functionals and with spin–orbit coupling, and its ions at that structure, its Hartree–Fock orbitals and its dipole in small fields, in PySCF (3 atoms): 274 s on 4 vCPUs (AMD EPYC).", "ωB97X-D3(BJ) single points of a neutral and its cation, with the neutral's Hartree–Fock orbitals and G0W0 levels, in PySCF (3 atoms): 66 s on 4 vCPUs (AMD EPYC)."]}